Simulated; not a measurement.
{"formula": "Cu2BeSnS4", "space_group": "I-42m", "property": "surface energy and band edges", "of": {"face": "(1 0 3)", "terminations": ["Cu, with S at 0.44 Å beneath it as cut", "S, with Be at 0.45 Å beneath it as cut"]}, "method": {"name": "r²SCAN on a slab", "program": "dft"}, "notes": ["The cut breaks 8.1 Cu–S (2.29 Å), 2.0 Be–S (2.13 Å) and 2.0 Sn–S (2.44 Å) bonds per nm², for the two new faces together.", "The slab's two sides differ, so its energy and stress are their means, and any pair of numbers is in the order of the terminations.", "The slab is bare and stoichiometric. A learned potential (PET-OMat) chose its cut.", "The values leave out spin–orbit coupling.", "The remaining notes are on the crystal's structure and ground state.", "r²SCAN puts Cu's and Ag's filled d levels too high, so such a compound's gap is typically 0.6 to 1.1 eV too narrow, and can close."], "caution": "Some of these results are doubtful; see the notes after them.", "structure": {"cell": {"a": 5.23, "c": 10.712}, "sites": [["Cu", "4d", 0, 0.5, 0.25], ["Be", "2a", 0, 0, 0], ["Sn", "2b", 0, 0, 0.5], ["S", "8i", 0.2243, 0.2243, 0.1255]], "relaxed_in": "r²SCAN", "starting_structure": "a calculated one, made by putting other elements into a structure from the Materials Project or the Crystallography Open Database and relaxing it with the learned potential PET-OMat", "slab": {"atoms": 48, "thickness_A": 17.7, "surface_cell": {"a": 5.23, "b": 9.85, "gamma": 105.4}}}, "values": {"mean_surface_energy_J_per_m2": null, "ionisation_energy_eV": null, "electron_affinity_eV": null}, "ground_state": {"method": "r²SCAN", "program": "dft", "energy_above_hull_meV_per_atom": 26, "magnetic_order": "none"}, "notes_on_the_results": {"notes": ["As cut, the slab has an electric field inside, from a polar cut or from charge that passes between its sides, and it wasn't relaxed. Another termination of this face needn't have one. Such a field tilts a slab's levels, and makes its energy depend on its thickness. So its figures are unreliable, and none is given as a value."], "on_the_method": {"known_error": "None applies, since it gives no value."}}, "run_times": {"this_property": ["The learned potential PET-OMat, first guess at the structure, which DFT may not use (8 atoms): 8 s on 4 vCPUs (AMD EPYC).", "The learned potential PET-OMat, screening and relaxations of candidate slabs, 5 runs (at most 128 atoms): from 56 s (1 face) to 3.9 min (13 faces) on 16 vCPUs (Intel Xeon), summing to 8.4 min.", "r²SCAN single point, 18 runs: from 31 s (40 atoms, 25 k-points, cell with vacuum) to 8.2 min (96 atoms, 36 k-points, cell with vacuum) on 16 vCPUs (AMD EPYC), summing to 41 min.", "r²SCAN single point, 11 runs: from 18 s (8 atoms, 250 k-points) to 2.6 min (8 atoms, 1,452 k-points) on 4 vCPUs (AMD EPYC), summing to 9.9 min.", "r²SCAN relaxation in a fixed cell, 5 runs (cell with vacuum): from 17 s (24 atoms, 25 k-points, 5 steps) to 5.1 min (96 atoms, 16 k-points, 6 steps) on 16 vCPUs (AMD EPYC), summing to 11 min.", "r²SCAN single point with band energies (32 atoms, 36 k-points, bands at 28 k-points, cell with vacuum): 54 s on 16 vCPUs (AMD EPYC).", "r²SCAN single point with band energies, 2 runs (8 atoms, bands at 1 k-point): 9 s (5×5×5 k-mesh) and 9 s (147 k-points) on 4 vCPUs (AMD EPYC).", "HSE06 single point with band energies (8 atoms, 5×5×5 k-mesh, bands at 1 k-point): 19 s on 16 vCPUs (AMD EPYC).", "HSE06 single point (24 atoms, 16 k-points, cell with vacuum): 6.2 min on 16 vCPUs (AMD EPYC).", "HSE06 single point (64 atoms, 6 k-points, cell with vacuum): 65 min on 32 vCPUs (AMD EPYC).", "Together these used 53 vCPU-hours.", "These runs were for 7 cuts of its faces together."]}}